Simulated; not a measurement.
{"formula": "Mn5B3", "space_group": "I4/mcm", "property": "electric field gradients and quadrupole couplings", "method": {"name": "r²SCAN", "program": "dft", "known_error": "In our tests on 74 crystals, none a known magnet or with a U, 83 quadrupole couplings lay typically 10% from the measured ones, but small ones can be far off, and in four salts with nearly degenerate d orbitals Fe's Mössbauer splittings were mostly 1.6 to 3 times too large."}, "notes": ["The gradients are for atoms at rest. Vzz is the tensor's principal value of largest size. A coupling is the size of eQVzz/h, for the isotope's tabulated quadrupole moment Q (Stone, IAEA, INDC(NDS)-0833, 2021). A site's number counts its element's sites in the structure's order.", "The gradients are those of the magnetic state, whose order, uneven filling of the orbitals or slight distortion can give a site a gradient or an asymmetry that the structure's symmetry forbids. Where it makes a site's atoms differ, the largest is given. An NQR line leaves out the hyperfine field of that order, which would split it.", "The remaining notes are on the crystal's structure and ground state.", "r²SCAN can give a metal moments that are too large, or that the real one lacks, and can choose the wrong order."], "caution": "Some of these results are doubtful; see the notes after them.", "structure": {"cell": {"a": 5.372, "c": 10.103}, "sites": [["Mn", "4c", 0, 0, 0], ["Mn", "16l", 0.1716, 0.6716, 0.1445], ["B", "4a", 0, 0, 0.25], ["B", "8h", 0.3813, 0.8813, 0]], "relaxed_in": "r²SCAN", "starting_structure": "a calculated one, made by putting other elements into a structure from the Materials Project or the Crystallography Open Database and relaxing it with the learned potential PET-OMat"}, "values": {"sites": {"Mn1": {"Vzz_1e21_V_per_m2": 4.46, "asymmetry": 0.0, "isotope": "55Mn", "quadrupole_coupling_size_MHz": 35.6, "highest_NQR_line_MHz": 10.7}, "Mn2": {"Vzz_1e21_V_per_m2": -2.51, "asymmetry": 0.06, "isotope": "55Mn", "quadrupole_coupling_size_MHz": 20.0, "highest_NQR_line_MHz": 6.0}, "B1": {"Vzz_1e21_V_per_m2": 0.57, "asymmetry": 0.0, "Vzz_axis": "along c (towards a neighbouring Mn)", "isotope": "11B", "quadrupole_coupling_size_MHz": 0.558, "highest_NQR_line_MHz": 0.279}, "B2": {"Vzz_1e21_V_per_m2": 0.25, "asymmetry": 0.29, "Vzz_axis": "at right angles to c (towards a neighbouring B)", "isotope": "11B", "quadrupole_coupling_size_MHz": 0.242, "highest_NQR_line_MHz": 0.123}}}, "ground_state": {"method": "r²SCAN", "program": "dft", "energy_above_hull_meV_per_atom": 42, "magnetic_order": "ferromagnetic"}, "notes_on_the_results": {"notes": ["By Löwdin's projections, B1's p orbital along the axis of Vzz holds 0.91 electrons, and the two across it 0.98 each on average; B2's p orbital along the axis of Vzz holds 0.89 electrons, and the two across it 0.99 each on average. These counts move charge from anions to cations, so they compare only between sites with like neighbours, and to about 0.03 electron. In our tests an imbalance of under 0.2 electron followed the gradient poorly.", "At Mn1 and Mn2, a coarser mesh of k-points may change the gradient by up to a quarter, or by 0.04 × 10²¹ V/m² where it is small."]}, "run_times": {"this_property": ["r²SCAN single point with electric field gradients, 2 runs (16 atoms, spin-polarised): 29 s (600 k-points) and 66 s (1,600 k-points) on 16 vCPUs (AMD EPYC).", "r²SCAN single point (16 atoms, 600 k-points, spin-polarised): 36 s on 16 vCPUs (AMD EPYC).", "Together these used 35 vCPU-minutes."]}}